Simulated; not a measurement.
{"formula": "VWO4", "space_group": "Cmmm", "property": "phonon spectrum", "method": {"name": "harmonic phonons by finite displacements in r²SCAN+U", "program": "Our DFT code for the forces and phonopy 4.13 for the interpolation, with our own scripts for the force constants and sums", "known_error": "In our tests of r²SCAN, 11 of 136 crystals with a measured structure had an imaginary mode, and in 7 crystals whose lowest mode was at 20i to 73i cm⁻¹, VASP's lay within 9 cm⁻¹ of it."}, "notes": ["The force constants are from frozen waves at 9 distinct wavevectors, on a superlattice that is at least 9 Å across.", "The zone's boundary is listed only where a wave doubles the cell.", "The dispersion's lines are in the reciprocal axes of the conventional cell, and run from Γ up to the wave that doubles the primitive cell. A point with * is interpolated, which is least sure for the lowest branches, and can make a real mode imaginary. On a superlattice under 10 Å across, a low mode with * can be off by half or more, as one was in our test of HfVGe. Without the LO–TO splitting, its longitudinal modes may be too low at ζ = 0, and any interpolated point is less sure.", "A negative frequency is an imaginary one.", "Wavevectors q are in the reciprocal axes of the conventional cell.", "The values leave out spin–orbit coupling.", "The remaining notes are on the crystal's structure and ground state.", "The gap in r²SCAN+U may be too narrow, but a U on Mo or W can also open a gap in a crystal that is really a metal.", "The magnetic orders were compared without spin–orbit coupling, which is strong on W, and can change which is lowest.", "r²SCAN+U can choose the wrong magnetic order, or give one to a crystal that really has none."], "caution": "Some of these results are doubtful; see the notes after them.", "values": {"has_imaginary_modes": null, "most_imaginary_frequency_cm-1": null, "most_imaginary_at": null, "highest_frequency_cm-1": null, "optical_frequencies_at_gamma_cm-1": null, "frequencies_at_zone_boundary_cm-1": null, "dispersion_cm-1": null, "density_of_states": null, "mean_frequency_cm-1": null, "zero_point_energy_meV_per_atom": null, "vibrational_entropy_J_per_K_mol_atoms": null, "isochoric_heat_capacity_J_per_K_mol_atoms": null}, "structure": {"cell": {"a": 6.41, "b": 6.487, "c": 3.152}, "sites": [["V", "2a", 0, 0, 0], ["W", "2c", 0.5, 0, 0.5], ["O", "4h", 0.2034, 0, 0.5], ["O", "4i", 0, 0.305, 0]], "relaxed_in": "r²SCAN+U (U = 1 eV on V and 3 eV on W)", "starting_structure": "a guess, made by putting other elements into another crystal's structure, and relaxing or resizing it with learned potentials"}, "ground_state": {"method": "r²SCAN+U", "program": "our DFT code", "energy_above_hull_meV_per_atom": 0, "magnetic_order": "ferromagnetic"}, "notes_on_the_results": {"notes": ["With so small a gap the electrons are smeared by 0.15 eV, as a metal's are, which can put some of them across it.", "The band gap in r²SCAN+U is too small for Born charges, so the LO–TO splitting is left out near Γ, and the top of each band of modes may be too low. So may the highest frequency, and any gap between the bands may be too wide or not be real.", "There are imaginary modes at 6 of the 9 wavevectors that were calculated. The lowest calculated mode is 736i cm⁻¹ at q = (0, 0, 1/2). It has 88% of its kinetic energy on O and 12% on W, and moves the atoms mostly along a. O moves furthest. So the crystal, as calculated, would distort at 0 K.", "The sums over the modes don't count as values, since they need every mode to be real. With every imaginary mode, which is 4.3% of all, taken as a real one of the same size, the sums over the zone give a mean frequency of 379 cm⁻¹, a zero-point energy of 70.5 meV per atom, and at 298 K an entropy of 17.5 and a heat capacity of 18.6 J/(K·mol of atoms).", "With a Hubbard U, so large an imaginary mode probably means that the electrons' calculated state is itself unstable, or nearly so, to an order of charges or orbitals that its cell or symmetry leaves out. It then doesn't show that the real crystal distorts. So none of its frequencies counts as a value.", "The forces are those of its calculated ferromagnetic order at 0 K.", "The remaining notes are on the crystal's structure and ground state.", "The gap depends on the magnetic order: on the k-points of the final runs in r²SCAN+U, an order with opposed spins at +10.0 meV per V or W atom has a gap about 0.6 eV wider than the given order's.", "A U works against bonds between atoms of Mo or W, and favours moments in their place: in our tests with r²SCAN, it removed the pairs of MoO₂'s measured structure, and took the real La₂Mo₂O₇ from 9 to 67 meV per atom above the hull. Here such atoms have moments and lie near enough to bond, so those moments, the structure and any gap may be false, and the crystal may seem more stable than it is."]}, "run_times": {"this_property": ["Our DFT code, r²SCAN+U single point, 43 runs (spin-polarised): from 10 s (6 atoms, 1,536 k-points) to 5.2 min (24 atoms, 384 k-points) on 16 vCPUs, summing to 94 min.", "phonopy, phonon spectrum and thermal properties from given force constants (6 atoms): 2 s on 4 vCPUs (AMD EPYC).", "phonopy, phonon density of states from given force constants (6 atoms): 2 s on 4 vCPUs (AMD EPYC).", "phonopy, phonon dispersion from given force constants (6 atoms): 1 s on 4 vCPUs (AMD EPYC).", "Together these used 25 vCPU-hours."]}}